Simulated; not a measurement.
{"formula": "KF·2H2O", "space_group": "Pmc2_1", "property": "quasiparticle band gap", "method": {"name": "G₀W₀ from r²SCAN, without phonons or spin–orbit coupling", "program": "dft", "known_error": "In our tests on 11 crystals to which it gave over 7 eV, G₀W₀ from r²SCAN missed the measured band gap by 0.45 eV on average and by up to 0.9, and was too wide in all five oxides and too narrow in three of four fluorides."}, "notes": ["Excitons absorb light below this gap: by some tens of meV in a covalent semiconductor, by up to several tenths of an eV in an oxide, and by 1 to 4 eV where molecular ions or separate groups, such as NO₂⁻ or VO₄³⁻, hold them.", "The DFT code gives the quasiparticle levels, and our own scripts extrapolate them in plane waves and k-points and interpolate them onto a denser mesh of k-points.", "Coordinates of k are in the reciprocal axes of the conventional cell."], "values": {"band_gap_eV": 9.91, "gap_type": "indirect", "valence_top_at": "zone-boundary point k = (0.5, 0.5, 0)", "conduction_bottom_at": "Γ", "least_direct_gap_eV": 10.13, "least_direct_gap_at": "Γ", "numerical_error_eV": 0.11, "quasiparticle_weight_at_valence_top": 0.83, "quasiparticle_weight_at_conduction_bottom": 0.9, "gap_between_the_same_states_in_r²SCAN_eV": 5.98, "gap_between_the_same_states_with_bare_exchange_eV": 15.9}, "structure": {"cell": {"a": 4.054, "b": 5.099, "c": 8.654}, "sites": [["K", "2a", 0, 0.1093, 0], ["O", "2a", 0, 0.3009, 0.2903], ["O", "2b", 0.5, 0.2068, 0.6048], ["H", "2b", 0.5, 0.2739, 0.7106], ["H", "2b", 0.5, 0.3621, 0.5386], ["H", "4c", 0.1906, 0.4054, 0.3228], ["F", "2b", 0.5, 0.4028, 0.893]], "relaxed_in": "r²SCAN+rVV10", "starting_structure": "a calculated one from the Materials Project"}, "ground_state": {"method": "r²SCAN+rVV10", "program": "dft", "energy_above_hull_meV_per_atom": 0, "band_gap_eV": 5.86, "magnetic_order": "none"}, "notes_on_the_results": {"notes": ["G₀W₀ starts from r²SCAN without rVV10, whose gap on this structure is 5.98 eV.", "On 64 k-points, with the screening and the empty bands cut off at 100 eV, G₀W₀'s gap is an unconverged 9.22 eV. Extrapolating the mesh, from 32 and 64 points, changes that by 0.00 eV. Extrapolating the basis, by runs with harder PAW files and cutoffs of up to 260 eV on a coarser mesh, and by a remainder that is fitted to higher cutoffs in small cells, changes it by +0.70 eV. The numerical error is about ±0.11 eV, mostly from the basis.", "Leaving out phonons usually makes so wide a gap wider than the real one, but G₀W₀ itself can fall short here, and the two errors then partly cancel: against measured gaps with the phonons' narrowing removed, G₀W₀ from r²SCAN was 0.3 eV too narrow in MgO and 0.9 in LiF."]}, "run_times": {"this_property": ["G₀W₀@r²SCAN quasiparticle energies with their ground state, 5 runs (16 atoms): from 14 s (4 k-points, 438 bands, 100 eV screening cutoff) to 86 s (4 k-points, 1,735 bands, 260 eV screening cutoff) on 4 vCPUs (Intel Xeon), summing to 4.4 min.", "G₀W₀@r²SCAN quasiparticle energies with their ground state (16 atoms, 64 k-points, 438 bands, 100 eV screening cutoff): 35 s on 16 vCPUs (AMD EPYC).", "r²SCAN+rVV10 single point with band energies (16 atoms, 48 k-points, bands at 18 k-points): 15 s on 4 vCPUs (Intel Xeon).", "Together these used 28 vCPU-minutes."]}}